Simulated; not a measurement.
{"formula": "KTi3Si2O(PO4)6", "space_group": "P-31c", "property": "plasma frequency and Fermi velocity", "method": {"name": "r²SCAN+U (U = 1.4 eV on Ti)", "program": "The DFT code and BoltzTraP2 26.3.1", "known_error": "In our tests on 28 metals, its plasma frequencies missed the measured ones by 13% in the median and were mostly too high, most of all in the magnets Fe and FeSn, at 1.7 and 2.6 times the measured."}, "notes": ["BoltzTraP2 interpolated the bands from 72 irreducible k-points. The sums over the Fermi surface are at 300 K, without spin–orbit coupling. The plasma frequency is Drude's, unscreened. All electrons are taken to have one mean free path λ, which isn't calculated. Correlations that make electrons heavier are left out.", "These figures depend on the U, and this method can leave a real Mott insulator metallic.", "These are the figures of the magnetic order that is given, and can change much with that order.", "The remaining notes are on the crystal's structure and ground state.", "r²SCAN+U can choose the wrong magnetic order, or give one to a crystal that really has none.", "A U can give moments to a compound with one d electron that really has none, as it does the metal SrVO₃, and VO₂, whose ions really pair."], "caution": "Some of these results are doubtful; see the notes after them.", "values": {"plasma_frequency_eV": 0.16, "rms_fermi_velocity_1e5_m_per_s": 0.19, "resistivity_times_mean_free_path_1e-16_ohm_m2": 418, "lowest_plasma_frequency_eV": 0.09, "highest_plasma_frequency_eV": 0.25, "resistivity_times_mean_free_path_along_best_axis_1e-16_ohm_m2": 206, "resistivity_times_mean_free_path_along_worst_axis_1e-16_ohm_m2": 861, "spin_polarisation_of_current_percent": 100}, "structure": {"cell": {"a": 8.336, "c": 17.09}, "sites": [["K", "2c", "1/3", "2/3", 0.25], ["Ti", "2d", "2/3", "1/3", 0.25], ["Ti", "4f", "1/3", "2/3", 0.0248], ["Si", "4e", 0, 0, 0.0927], ["P", "12i", 0.0506, 0.3817, 0.6095], ["O", "2b", 0, 0, 0], ["O", "12i", 0.0212, 0.1909, 0.1262], ["O", "12i", 0.12, 0.5181, 0.0948], ["O", "12i", 0.1396, 0.4787, 0.6857], ["O", "12i", 0.1848, 0.4423, 0.5413]], "relaxed_in": "r²SCAN+U (U = 1.4 eV on Ti)", "starting_structure": "a measured one from the Crystallography Open Database"}, "ground_state": {"method": "r²SCAN+U", "program": "dft", "energy_above_hull_meV_per_atom": 7, "magnetic_order": "ferromagnetic", "kind_of_order_is_decided_in_this_method": false}, "notes_on_the_results": {"notes": ["The plasma frequency is 0.09 eV in the ab plane and 0.25 along c, with a root mean square of 0.16.", "The resistivity times λ is 861 × 10⁻¹⁶ Ω m² in the ab plane and 206 along c, with a harmonic mean of 418.", "The mean plasma frequency is 0.16 eV for the majority spin and 0.00 eV for the minority spin, which add in squares. In these sums the two spins have 0.41 and 0.00 states per eV and atom. With one relaxation time, the current's spin polarisation is 100%, in favour of the majority spin.", "A plasma frequency under 0.2 eV may be mostly the k-mesh's noise.", "The remaining notes are on the crystal's structure and ground state.", "The magnetic order is undecided, since the lowest states are too close to rank with confidence.", "The Ti ions lie on a symmetry axis and, by a rough count from the net moment, may have their d level partly filled. Uniform strains that split it led to no clearly lower state, but no run started from a Jahn–Teller distortion that alternates from ion to ion. So r²SCAN+U could have missed a gap that needs such a distortion, or an order of the orbitals or charges.", "The ground state's Fermi level lies less than 0.1 eV above a gap of about 3.1 eV, with 2 electrons between them for every 74 atoms, and less than 0.1 eV below a gap of about 0.6 eV, with 2 holes between them for every 74 atoms. A functional without exact exchange, or a high symmetry, can spread out a carrier that the real crystal traps.", "The crystal comes out as a metal with its U, which suits insulators: a U favours moments, and an order of charges or orbitals that would open a gap can be missed."]}, "run_times": {"this_property": ["r²SCAN+U single point with band energies, 5 runs (74 atoms, 108 k-points, spin-polarised): from 68 s (bands at 12 k-points) to 8.5 min (bands at 320 k-points) on 16 vCPUs (AMD EPYC), summing to 19 min.", "BoltzTraP2, band interpolation and Boltzmann transport, 3 runs (74 atoms, 4 bands): from 2 s (12 irreducible k-points) to 2 s (72 irreducible k-points) on 4 vCPUs (AMD EPYC), summing to 6 s.", "Together these used 5.1 vCPU-hours."]}}